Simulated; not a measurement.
{"formula": "Ce3AlCrS7", "space_group": "P6_3", "property": "band gap", "method": {"name": "HSE06, without phonons or spin–orbit coupling", "program": "dft", "known_error": "In our tests HSE06 gave no result for about one crystal in 500."}, "notes": ["The remaining notes are on the crystal's structure and ground state.", "r²SCAN leaves the 4f electron of trivalent Ce at the Fermi level, which can make an insulator a metal. A partly filled 4f shell has several states in r²SCAN, and a calculation can end in one that is up to 0.1 eV per atom above the lowest.", "r²SCAN can give a metal moments that are too large, or that the real one lacks, and can choose the wrong order."], "caution": "The crystal's structure or ground state is in some doubt; see the notes after the results.", "structure": {"cell": {"a": 10.109, "c": 6.107}, "sites": [["Ce", "6c", 0.1387, 0.3754, 0], ["Al", "2b", "1/3", "2/3", 0.4228], ["Cr", "2a", 0, 0, 0.3072], ["S", "2b", "1/3", "2/3", 0.7862], ["S", "6c", 0.0873, 0.2283, 0.5608], ["S", "6c", 0.1007, 0.5821, 0.2761]], "relaxed_in": "r²SCAN", "starting_structure": "a calculated one from the Materials Project"}, "values": {"band_gap_eV": null}, "ground_state": {"method": "r²SCAN", "program": "dft", "energy_above_hull_meV_per_atom": 0, "band_gap_eV": 0.0, "magnetic_order": "ferromagnetic", "kind_of_order_is_decided_in_this_method": false}, "notes_on_the_results": {"notes": ["HSE06 gave no result. The electrons did not reach self-consistency.", "The remaining notes are on the crystal's structure and ground state.", "The magnetic order is undecided, since the runs disagree on how the lowest states rank.", "The Cr ions lie on a symmetry axis and, by a rough count from the net moment, may have their d level partly filled, and no run started from a Jahn–Teller distortion that alternates from ion to ion. So r²SCAN could have missed a gap that needs such a distortion, or an order of the orbitals or charges.", "The ground state's bands, in r²SCAN, touch or overlap only slightly, and that functional can close a real gap."]}, "run_times": {"this_property": ["HSE06 single point with band energies, with its SCF unconverged, 2 runs (24 atoms, 45 k-points, bands at 9 k-points, spin-polarised): 2.2 to 3.0 min each on 32 vCPUs (AMD EPYC).", "PBEsol+U single point, 5 runs (24 atoms, 12 k-points, spin-polarised): 93 s to 21 min each on 4 vCPUs (AMD EPYC), summing to 65 min.", "PBEsol+U single point (24 atoms, 12 k-points, spin-polarised): 6.2 min on 16 vCPUs (AMD EPYC).", "PBEsol+U search for the lowest filling of the orbitals (24 atoms, 12 k-points, spin-polarised, light settings): 23 min on 4 vCPUs (AMD EPYC).", "HSE06 single point with band energies, unfinished (24 atoms, 45 k-points, bands at 9 k-points, spin-polarised): 10 h on 32 vCPUs (AMD EPYC).", "Together these used 330 vCPU-hours."]}}